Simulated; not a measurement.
{"formula": "Ni4InSn6", "space_group": "I-42m", "property": "optical response and colour of a metal", "method": {"name": "r²SCAN", "program": "dft", "known_error": "In our tests on 21 metals, its reflectance near 633 nm missed the measured one by 4 percentage points in the median, but by 19 to 28 in copper, TiN and AuAl₂, and in an earlier test by 38 in VN."}, "notes": ["The spectrum is that of independent particles, without local fields or spin–orbit coupling. The free electrons' damping isn't calculated, but taken as 0.1 eV. The transitions between bands are smeared by 0.1 eV, and their lifetimes, which would smooth peaks and dips, are left out.", "A reflectance is a flat surface's at normal incidence, and the colour is that of its mirror reflection in daylight. They and ε are means over polarisations. The film is free-standing and has that mean ε, and the sunlight is AM1.5G. The sphere is far smaller than the wavelength, and a value for a range is a mean over photon energy. The dip is the lowest clear local minimum from 390 to 750 nm, and its place is only rough.", "The lowest plasmon is taken as the first energy at which ε₁ rises through zero with an ε₂ under 2, or under 5 if that zero is sharp. The strongest peak of energy loss can lie far higher. Over 8 eV ε₁ often grazes zero, so the plasmon can be many eV wide, and another zero could have counted. Its energy hasn't been tested against measurement.", "The remaining notes are on the crystal's structure and ground state.", "r²SCAN puts grey tin, the reference for Sn, about 0.1 eV per atom too far below white tin, the metal (against the real difference in Mehl et al., arXiv:2010.07168). So a metal's formation energy can be about 0.1 eV too high for each Sn atom, as our fit to measured intermetallics also finds, with a wide scatter. That changes its energy above the hull only where elemental Sn is a competing phase."], "values": {"unscreened_plasma_energy_of_free_electrons_eV": 4.47, "least_unscreened_plasma_energy_over_polarisations_eV": 4.4, "polarisation_of_plasmon_and_onset": "none, as they are those of the mean ε", "lowest_plasmon_eV": 13.83, "interband_onset_eV": null, "reflectance_percent": {"450 nm": 55, "550 nm": 55, "633 nm": 57, "650 nm": 57}, "permittivity_at_633_nm": {"ε1": -3.2, "ε2": 19}, "dip_in_reflectance": {"wavelength_nm": 520, "reflectance_percent": 54}, "interband_ε2": {"0.5 eV": 167, "0.75 eV": 74, "1 eV": 38, "1.25 eV": 23, "1.5 eV": 19, "2 eV": 19, "3 eV": 18, "5 eV": 7.6}, "plasmonic_quality_−ε1/ε2_at_633_nm": 0.17, "colour_CIELAB": {"L*": 79, "a*": 2, "b*": 0, "C*": 2}, "sunlight_absorbed_by_an_opaque_piece_percent": 34, "daylight_through_a_10_nm_film_percent": 23, "width_of_hyperbolic_range_eV": 0.0, "absorption_of_a_small_sphere_in_water_um2_per_um3": {"400 to 700 nm": 14, "700 to 1350 nm": 4.9}, "mean_interband_ε2_from_800_to_2500_nm": 54}, "structure": {"cell": {"a": 6.769, "c": 9.365}, "sites": [["Ni", "8i", 0.1728, 0.1728, 0.4268], ["In", "2a", 0, 0, 0], ["Sn", "4c", 0, 0.5, 0], ["Sn", "8i", 0.1657, 0.1657, 0.7143]], "relaxed_in": "r²SCAN", "starting_structure": "a calculated one from the Alexandria database"}, "ground_state": {"method": "r²SCAN", "program": "dft", "energy_above_hull_meV_per_atom": 135, "magnetic_order": "none"}, "notes_on_the_results": {"notes": ["The free electrons' plasma energy is 4.47 eV (4.4 across c and 4.6 along c). With the transitions between bands, the lowest plasmon lies at 13.83 eV, where the mean ε₁ rises through zero and ε₂, with the free electrons' part, is 0.54.", "The mean ε₂ of the transitions between bands is already over 1 at 0.3 eV, the lowest energy that is looked at, so no onset is given. A clear window, in which it stays under 1 just above the plasmon, is looked for only where the plasmon lies under 5 eV.", "At 633 nm, by axis, ε is −5.8 + 18i across c and 2.1 + 21i along c. Depending on the polarisation, it reflects 59% across c and 53% along c, a contrast of 6 points.", "The absorption of a small sphere of it in water has no strong, clear peak between 0.5 and 5 eV, but rises to 58 μm² per μm³ by 5 eV. The sphere's plasmon needs ε₁ near −3.5 and a small ε₂.", "From 1.71 eV to 2.10 eV, ε₁ is negative for one polarisation and positive for another, and that is the widest of several such stretches. But to count as hyperbolic it has to be larger in size than ε₂ in both, and no such range is 0.05 eV wide. Within that stretch it comes nearest at 1.92 eV, where ε is −6.3 + 19i across c and 2.1 + 20i along c."]}, "run_times": {"this_property": ["r²SCAN single point with independent-particle optics (11 atoms, 7×7×7 k-mesh, 169 bands, k·p interpolation between the k-points): 3.8 min on 4 vCPUs (Intel Xeon)."]}}